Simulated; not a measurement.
{"material": "amorphous Ge₄₈Te₅₂", "family": "selector and phase-change alloys", "design": {"base": "Te", "second": "Ge", "second_percent": 48, "third": null, "third_percent": 0, "fourth": null, "fourth_percent": 0}, "nominal_atomic_percent": {"Ge": 48.0, "Te": 52.0}, "method": "A learned potential (a NEP) cooled 6 melts of about 100 atoms (starting temperature 1200 K) at 0.7 to 2.1 K/ps, under 0.3 GPa, and another, PET-MAD, annealed them. r²SCAN+rVV10 then relaxed each glass's atoms and volume at 0 K. The melts were cooled under a load, which was chosen to bring six trial glasses near their measured densities. So fast a quench leaves more disorder than a real glass has, and the composition may really crystallise or unmix. The cells were relaxed in r²SCAN+rVV10 at one k-point, without spin, first by VASP and then more tightly by our DFT code, which moved a cell's atoms by up to 1.08 Å. The density, the neighbours, the spectrum and HSE06's levels are our DFT code's, of the cells as it left them. The moduli, the formation energy and any dielectric constant are VASP's, of the cells as VASP had left them. A cell counts as relaxed if no force is over 0.15 eV/Å. A learned potential proposes how the ions follow a strain or a field, and directions in which it slides are pinned. That can leave one cell's modulus a fifth too high. The moduli are Voigt's averages, an upper bound. Neighbours are counted within 0.4 Å of the sum of their covalent radii but not across four-membered rings, and their means are over the atoms. The mean bond length averages each kind of bond's median. The formation energy is from the elements' crystals and molecules, whose runs had their own cutoff and k-meshes, with no correction. The electrons' responses are plain r²SCAN's. The spectrum is our DFT code's, of independent electrons on a 2×2×2 mesh, with the empty bands raised by HSE06's shift. Tauc's line is fitted where α is 100,000 to 400,000 per cm. The index is at 1550 nm, from that spectrum alone. The index leaves out the defects' absorption, below the Tauc gap or under 0.25 eV in r²SCAN. A nearly gapless cell's index can be a fifth from the others'. The gap between a cell's HSE06 levels is left out where its gap at Γ in r²SCAN+rVV10 is under 0.25 eV, as such a cell may have a lower state with spin. In plain r²SCAN the mean gap of the cells whose HSE06 gaps are given is 0.40 eV at Γ, but 0.20 eV on the spectrum's mesh, so a gap at Γ can overstate a cell's band gap.", "check_against_measurements": {"summary": "Against measurements on chalcogenide films and glasses, this method's mean error, and its root-mean-square error in a change, were: density 3% low and 4% (32 cases, and 1 with no value); Young's modulus 14% low and 20% (32 cases); index 7% high and 11% (18 cases); dielectric constant κ 4% high and 24% (8 cases, and 2 with no value); Tauc gap 22% low and 29% (27 cases). Over amorphous materials of all sorts, they were 1% high and 2% for 50 bond lengths, and 1% high and 13% for 53 coordination numbers. Between like materials the Tauc gap did no better than predicting no change. There were too few cases to judge dielectric constant κ. No formation energy or thermal conductivity was compared. The check didn't have our DFT code's relaxation, spectra and levels, so the errors with those are untested.", "properties": {"density": {"bar": "met", "least_change_taken_as_resolved": "10%"}, "Young's modulus": {"bar": "missed, with an error in a change of 20%, against a bar of 13% and 44% for predicting no change", "least_change_taken_as_resolved": "22%"}, "refractive index": {"bar": "missed, with an error in a change of 11%, against a bar of 3.5% and 22% for predicting no change", "least_change_taken_as_resolved": "13%"}, "mean bond length": {"bar": "missed, with an error in a change of 2.7% among films, against a bar of 2% and 22% for predicting no change", "least_change_taken_as_resolved": "4%"}, "mean coordination number": {"bar": "missed, with an error in a change of 13% (15% among films), against a bar of 10% and 69% for predicting no change", "least_change_taken_as_resolved": "17%"}}, "failed": {"Tauc gap, between like materials": "an error in a change of 29%, against a bar of 9% and 24% for predicting no change"}}, "density_g_per_cm3": {"mean": 5.578, "standard_error": 0.052, "cells": 6}, "youngs_modulus_gpa": null, "refractive_index": {"mean": 4.683, "standard_error": 0.045, "cells": 6}, "mean_coordination": {"mean": 2.977, "standard_error": 0.016, "cells": 6}, "mean_bond_length_angstrom": {"mean": 2.705, "standard_error": 0.009, "cells": 6}, "formation_energy_ev_per_atom": {"mean": 0.061, "standard_error": 0.003, "cells": 6}, "reuss_lower_bound_on_youngs_modulus_gpa": null, "neighbours": {"Ge": {"Ge": {"number": 0.847, "median_distance_angstrom": 2.555}, "Te": {"number": 2.656, "median_distance_angstrom": 2.728}}, "Te": {"Ge": {"number": 2.452, "median_distance_angstrom": 2.728}, "Te": {"number": 0.038, "median_distance_angstrom": 2.908}}}, "each_cells_hse06_gap_between_levels_at_gamma_ev": [0.798, null, 0.417, 0.422, 0.706, null], "hse06_shift_of_the_spectrum_ev": 0.228, "each_cells_refractive_index": [4.757, 4.701, 4.859, 4.63, 4.719, 4.628], "notes_on_the_results": {"why_null": "Values of youngs_modulus_gpa and reuss_lower_bound_on_youngs_modulus_gpa that aren't known to be sound are left out.", "remarks": ["3 of the 6 melts showed Bragg peaks at first, and ended amorphous only when cooled again, faster.", "Cell 2 gave no response to a field. As VASP had left it, its gap in r²SCAN is under 0.25 eV, which is too narrow for a finite field.", "Cell 3 gave no response to a field. As VASP had left it, its gap in r²SCAN is under 0.25 eV, which is too narrow for a finite field.", "Cell 4 gave no response to a field. As VASP had left it, its gap in r²SCAN is under 0.25 eV, which is too narrow for a finite field.", "HSE06's highest filled and lowest empty levels at Γ may be a defect's.", "HSE06's shift is how much further apart it puts the six levels on each side of the gap, on average, than r²SCAN does.", "No Tauc gap is given, since the fitted line ends below the cells' lowest transitions.", "The cells that have a spectrum have a mean density of 5.578 g/cm³.", "These cells' mean spectrum absorbs at the index's wavelength (α is about 100,000 cm⁻¹), so that figure is the real part."]}, "run_times": ["melt and quench on a learned NEP in LAMMPS, and an anneal on PET-MAD-S 1.6, 6 runs (100 atoms): 941 to 1,327 s each on 4 vCPUs (AMD EPYC).", "r²SCAN+rVV10 relaxation in our DFT code, 6 runs (100 atoms): 84 to 244 s each on 8 vCPUs (AMD EPYC).", "r²SCAN optical spectrum and HSE06 levels in our DFT code, 6 runs (100 atoms): 118 to 364 s each on 16 vCPUs (AMD EPYC, Intel Xeon)."]}